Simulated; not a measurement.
{"formula": "NaAgZrSe3", "space_group": "P2_1/m", "property": "effective masses", "method": {"name": "r²SCAN without spin–orbit coupling or phonons, as the bare bands' conductivity masses, averaged over each edge's carriers at 300 K", "program": "The DFT code and BoltzTraP2 26.3.1", "known_error": "In our tests against HSE06 with spin–orbit coupling, r²SCAN's mean masses were 8% off for the electrons of 12 semiconductors and 13% off for the holes of nine, which were mostly too light."}, "notes": ["A carrier's mass is the harmonic mean over directions.", "The distance to the next band is the least at one k-point, among the states within 0.1 eV of the edge.", "Coordinates of k are in the reciprocal axes of the conventional cell.", "The remaining notes are on the crystal's structure and ground state.", "r²SCAN puts Cu's and Ag's filled d levels too high, so such a compound's gap is typically 0.6 to 1.1 eV too narrow, and can close."], "values": {"electron_mass_mₑ": 0.73, "electron_masses_by_direction_mₑ": {"along b": 0.41, "at 4° from a": 0.7, "at 4° from the normal to the ab plane": 3.8}, "electron_density_of_states_mass_mₑ": 0.92, "effective_density_of_conduction_states_at_300_K_per_cm3": 2.2e+19, "conduction_bottom_at": "zone-boundary point k = (0, 0, 0.5)", "distance_to_the_next_conduction_band_eV": 0.23, "hole_mass_mₑ": 0.7, "hole_masses_by_direction_mₑ": {"along b": 0.3, "at 13° from [101]": 1.4, "along [10−1]": 4.2}, "hole_density_of_states_mass_mₑ": 1.1, "effective_density_of_valence_states_at_300_K_per_cm3": 2.9e+19, "valence_top_at": "Γ", "distance_to_the_next_valence_band_eV": 0.38}, "structure": {"cell": {"a": 7.772, "b": 3.93, "c": 9.707, "beta": 105.86}, "sites": [["Na", "2e", 0.257, 0.25, 0.2965], ["Ag", "2e", 0.0776, 0.25, 0.5998], ["Zr", "2e", 0.688, 0.25, 0.1661], ["Se", "2e", 0.0857, 0.25, 0.8658], ["Se", "2e", 0.5684, 0.25, 0.8663], ["Se", "2e", 0.7106, 0.25, 0.4458]], "relaxed_in": "r²SCAN", "starting_structure": "a calculated one from the Alexandria database"}, "ground_state": {"method": "r²SCAN", "program": "dft", "energy_above_hull_meV_per_atom": 16, "magnetic_order": "none"}, "run_times": {"this_property": ["r²SCAN single point with band energies, 6 runs (12 atoms, 80 k-points): from 9 s (bands at 56 k-points) to 33 s (bands at 320 k-points) on 16 vCPUs (Intel Xeon), summing to 2.1 min.", "BoltzTraP2, band interpolation and Boltzmann transport (12 atoms, 4 bands, 680 irreducible k-points): 19 s on 4 vCPUs (AMD EPYC).", "Together these used 34 vCPU-minutes."]}}